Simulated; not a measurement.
{"formula": "TiCoB", "space_group": "P-62m", "property": "electron–phonon coupling and superconductivity", "method": {"name": "An attempt at harmonic phonons and their coupling to the electrons by linear response in r²SCAN, without spin–orbit coupling", "program": "dft", "known_error": "In our tests, several metals that have been made had an imaginary phonon in PBEsol, and of the 48 that didn't, three had one in r²SCAN."}, "notes": ["The remaining notes are on the crystal's structure and ground state.", "r²SCAN puts the magnetic metals Cr, Fe and Co too low in energy beside many of their compounds, so one that has been made can seem unstable, most of all where that element is among its competing phases."], "values": {"electron_phonon_coupling_lambda": null, "superconducting_temperature_K": null}, "structure": {"cell": {"a": 5.777, "c": 3.148}, "sites": [["Ti", "3f", 0.4162, 0, 0], ["Co", "3g", 0.7588, 0, 0.5], ["B", "1a", 0, 0, 0], ["B", "2d", "1/3", "2/3", 0.5]], "relaxed_in": "r²SCAN", "starting_structure": "a calculated one from the Open Quantum Materials Database"}, "ground_state": {"method": "r²SCAN", "program": "dft", "energy_above_hull_meV_per_atom": 17, "magnetic_order": "none"}, "notes_on_the_results": {"notes": ["No value is given. In r²SCAN it has an imaginary harmonic phonon, of 12.1i meV at q = (0.5, 0, 0.5) in the reciprocal axes of the cell that is given. The crystal may distort, or be held by its atoms' own motion, or the functional may be wrong. In that phonon, Co has 54% of the atoms' mean square displacement and B 37%. That displacement is 55% along c and 45% in the plane of a and b. Of the mean square motion between Co and its nearest neighbours (B), nearly all is across the bonds."]}, "run_times": {"this_property": ["r²SCAN single point, 2 runs (9 atoms): 6 s (112 k-points) and 40 s (1,296 k-points) on 4 vCPUs (Intel Xeon).", "r²SCAN relaxation (9 atoms, 588 k-points, 3 steps): 24 s on 4 vCPUs (Intel Xeon).", "r²SCAN DFPT electron–phonon coupling with its ground state, Boltzmann resistivity and Eliashberg equations, stopped early after an imaginary phonon (9 atoms, 432 k-points, 16-point q-mesh): 2.8 min on 60 vCPUs (Intel Xeon).", "Together these used 2.9 vCPU-hours."]}}